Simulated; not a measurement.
{"formula": "TlAlGeS3", "space_group": "P2_1/m", "property": "point defect", "of": {"defect": "Si on Al's site"}, "method": {"name": "HSE06 supercell at one k-point, with the atoms held where r²SCAN left them after a search in PBEsol, and corrected for its size", "program": "VASP 6.6.1, with our DFT code for the band gap and the permittivities, our DFT code for the step to the valence-band top, and pydefect 0.10.1 for the correction", "known_error": "Twenty donors' levels were 0.13 eV from measured ones on average, but the eight deeper than 0.1 eV were 0.3 off and the worst 1.2. Any check of this hybrid's levels against measurement, here or in the notes, used r²SCAN's step from the supercell's highest filled level to the valence-band top. None was repeated with the hybrid's own step, which is used here. That step is calculated in our DFT code, and is taken to be the same in VASP."}, "notes": ["Charges from +1 to −1 were calculated, in a supercell of 48 atoms whose images lie 10.5 Å apart. There, at one mean-value k-point, away from Γ, VASP relaxed eleven defect structures with PBEsol, and then, with r²SCAN, the best at each charge that the defect held. A relaxation stops, often at its first step in the second functional, once it is predicted to gain under 4 meV more in the first or 8 meV in the second, and that gain is counted. One that runs out of steps may have up to 50 meV left. The size correction (after Kumagai and Oba) uses a static permittivity of 14 to 29 by axis.", "Only the nearest neighbours are listed, so longer bonds may be left out.", "The remaining notes are on the crystal's structure and ground state.", "With spin–orbit coupling a gap in r²SCAN is usually too narrow, so it needn't be nearer the real one than the gap without."], "caution": "The crystal's structure or ground state is in some doubt; see the notes after the results.", "structure": {"cell": {"a": 8.073, "b": 3.593, "c": 10.081, "beta": 110.19}, "sites": [["Tl", "2e", 0.2228, 0.25, 0.2556], ["Al", "2e", 0.6257, 0.25, 0.1481], ["Ge", "2e", 0.1456, 0.25, 0.5592], ["S", "2e", 0.152, 0.25, 0.7917], ["S", "2e", 0.5937, 0.25, 0.9055], ["S", "2e", 0.6422, 0.25, 0.3962]], "relaxed_in": "r²SCAN", "starting_structure": "a calculated one from the Open Quantum Materials Database"}, "values": {"host_band_gap_eV": 1.11, "stable_charges": [1, -1], "further_charges_may_be_stable": true, "transition_levels": [{"charges": "+1/-1", "above_valence_band_eV": 0.94, "below_conduction_band_eV": 0.17}]}, "ground_state": {"method": "r²SCAN", "program": "our DFT code", "energy_above_hull_meV_per_atom": 59, "magnetic_order": "none"}, "notes_on_the_results": {"notes": ["VASP then ran HSE06 on three of the defect's structures and on the perfect cell, with the atoms held. Those are the states that were stable in r²SCAN or might become so, and the hybrid hasn't tested any other charge. The valence-band top is the perfect cell's highest level, moved by HSE06's own step from its k-point to the true top, and the gap of 1.1 eV is HSE06's by our DFT code. These values leave out spin–orbit coupling, which narrows the ground state's gap by 0.20 eV. The step from the perfect cell's highest filled level to the valence-band top is 0.22 eV, by two HSE06 runs in our DFT code on r²SCAN's structures: the perfect supercell at its one k-point, and the crystal's own cell on a k-mesh. Having only one k-point shifts that level, usually downwards through the exact exchange, and counting the step from it cancels that error.", "As the Fermi level rises through the gap, the defect's charge goes from +1 to −1. (+1/−1) lies 0.94 eV above the valence-band top and 0.17 eV below the conduction-band bottom. It takes more than one electron at once, but there the charge 0 lies 0.02 eV higher, so near that a negative U isn't shown.", "Counting from the valence-band top, the study from r²SCAN's energies, in the same gap, has (+1/0) at 0.88 eV; (0/−1) at 0.88 eV.", "At a charge of +1, it has 6 S at 2.27 to 2.37 Å, where Al had 6 S at 2.37 to 2.46 Å. At a charge of −1, it has 6 S at 2.33 to 2.62 Å, where Al had 6 S at 2.37 to 2.46 Å.", "At a charge of −1 the extra electrons spread widely from each of the search's usual starting structures that settled in PBEsol, whose conduction band lies too low. So four distorted starting structures were relaxed again at a k-point where that band lies 0.20 eV higher. The lowest structure that kept those electrons localised was relaxed in r²SCAN at the usual k-point, and kept them there too.", "The remaining notes are on the crystal's structure and ground state.", "Without spin–orbit coupling, a narrow gap in r²SCAN of a compound of Sb, Te, Hg or Tl can be too wide as well as too narrow."]}, "run_times": {"this_property": ["Our DFT code, r²SCAN single point, 2 runs (12 atoms): 10 s (40 k-points) and 19 s (144 k-points) on 4 vCPUs (Intel Xeon).", "Our DFT code, HSE06 single point with band energies (12 atoms, 70 k-points, bands at 5 k-points): 5.9 min on 16 vCPUs (Intel Xeon).", "Our DFT code, r²SCAN single point with band energies (12 atoms, 70 k-points, bands at 4 k-points): 11 s on 4 vCPUs (Intel Xeon).", "Our DFT code, r²SCAN DFPT Γ-point phonons, permittivity and Born charges with their ground state (12 atoms, 72 k-points, further k-points of its own for the field's response): 58 s on 16 vCPUs (AMD EPYC).", "Our DFT code, r²SCAN DFPT Γ-point phonons with their ground state (12 atoms, 336 k-points): 74 s on 16 vCPUs (Intel Xeon).", "pydefect, finite-size charge corrections, 13 runs: 2 to 3 s each on 4 vCPUs, summing to 27 s.", "Our DFT code, HSE06 single point of the perfect supercell for the step to the valence-band top (48 atoms, 1 k-point): 27 s on 16 vCPUs (Intel Xeon).", "Our DFT code, HSE06 single point with band edges for the step to the valence-band top (12 atoms, 84 k-points): 31 s on 16 vCPUs (Intel Xeon).", "Its runs, timed or not, include those on the perfect crystal, and the semilocal search for the defect's structures."]}}